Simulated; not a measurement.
{"formula": "NbBr4", "space_group": "C2/m", "property": "Seebeck coefficient against doping and temperature", "of": {"carriers": "holes"}, "method": {"name": "Boltzmann equation at a constant relaxation time, on HSE06's bands with spin–orbit coupling, as our own script fitted them to its levels and r²SCAN's", "program": "The DFT code and BoltzTraP2 26.3.1", "known_error": "In our only tests with gaps over 1 eV in r²SCAN, on three oxides and TiCoSb, whose gaps reach 2.2 eV, it fell short of all 14 measured coefficients, typically by a third."}, "notes": ["BoltzTraP2 interpolated the bands from 140 k-points that symmetry leaves distinct, and misses further points near the edges by about 1 meV.", "Each mass is that of one parabolic band with as many holes and the same conductivity or Seebeck coefficient.", "While one sign of carrier conducts, the coefficient depends on how the relaxation time changes with energy, and not on its length. The second set of values has scattering in proportion to the density of states, which in doped crystals missed measurements by more, nearly always falling short, and sometimes had the wrong sign.", "Doping only moves the Fermi level in the static crystal's bands, which is crude at 10²¹ per cm³. Phonon drag and polarons are left out, and whether the crystal can be so doped or so heated isn't calculated."], "caution": "Some of these results are doubtful; see the notes after them.", "values": {"net_doping_per_cm3": [1e+18, 1e+19, 1e+20, 1e+21], "seebeck_coefficient_microvolt_per_K": {"300 K": [761, 562, 363, 155], "600 K": [779, 581, 382, 177], "900 K": [819, 626, 428, 232]}, "seebeck_coefficient_with_scattering_by_density_of_states_microvolt_per_K": {"300 K": [771, 573, 375, 173], "600 K": [878, 681, 483, 296], "900 K": [960, 778, 580, 386]}, "seebeck_coefficient_by_axis_microvolt_per_K": {"best conducting": {"300 K": [763, 564, 365, 157], "600 K": [782, 583, 384, 180], "900 K": [830, 634, 435, 241]}, "second": {"300 K": [755, 557, 358, 150], "600 K": [769, 570, 371, 164], "900 K": [778, 586, 387, 183]}, "third": {"300 K": [750, 551, 352, 146], "600 K": [775, 577, 378, 174], "900 K": [756, 629, 431, 238]}}, "conductivity_over_relaxation_time_1e18_per_ohm_m_s": {"300 K": [0.0027, 0.027, 0.27, 2.4], "600 K": [0.0016, 0.016, 0.16, 1.4], "900 K": [0.0013, 0.013, 0.13, 1.2]}, "conductivity_over_relaxation_time_by_axis_1e18_per_ohm_m_s": {"best conducting": {"300 K": [0.0063, 0.063, 0.62, 5.6], "600 K": [0.0038, 0.038, 0.38, 3.4], "900 K": [0.0032, 0.032, 0.32, 2.9]}, "second": {"300 K": [0.0014, 0.014, 0.14, 1.2], "600 K": [0.00083, 0.0083, 0.082, 0.72], "900 K": [0.0006, 0.006, 0.059, 0.53]}, "third": {"300 K": [0.00031, 0.0031, 0.03, 0.26], "600 K": [0.00018, 0.0018, 0.017, 0.15], "900 K": [0.00015, 0.0014, 0.014, 0.13]}}, "undoped_seebeck_coefficient_microvolt_per_K": {"900 K": -766}, "undoped_seebeck_coefficient_with_scattering_by_density_of_states_microvolt_per_K": {"900 K": -897}, "undoped_seebeck_coefficient_by_axis_microvolt_per_K": {"best conducting": {"900 K": -1035}, "second": {"900 K": -443}, "third": {"900 K": -832}}, "undoped_conductivity_over_relaxation_time_1e18_per_ohm_m_s": {"900 K": 0.00019}, "undoped_conductivity_over_relaxation_time_by_axis_1e18_per_ohm_m_s": {"best conducting": {"900 K": 0.00024}, "second": {"900 K": 0.00022}, "third": {"900 K": 0.00011}}, "undoped_carriers_of_each_sign_per_cm3": {"900 K": 2e+16}, "fermi_level_below_the_valence_band_top_eV": {"300 K": [-0.19, -0.14, -0.08, -0.01], "600 K": [-0.42, -0.3, -0.18, -0.05], "900 K": [-0.65, -0.47, -0.29, -0.1]}, "conductivity_mass_in_electron_masses": {"300 K": [10, 10, 11, 12], "600 K": [17, 17, 18, 20], "900 K": [22, 22, 22, 23]}, "seebeck_mass_in_electron_masses": {"300 K": [7.9, 7.9, 7.8, 6.4], "600 K": [4.6, 4.6, 4.5, 3.9], "900 K": [4.3, 4.3, 4.3, 4.2]}, "highest_power_factor_over_relaxation_time_1e10_W_per_m_K2_s": {"300 K": 6.2, "600 K": 4.6, "900 K": 6.5}, "doping_at_that_power_factor_per_cm3": {"300 K": 6e+20, "600 K": 7e+20, "900 K": 1e+21}, "seebeck_coefficient_at_that_power_factor_microvolt_per_K": {"300 K": 203, "600 K": 205, "900 K": 232}, "gap_of_these_bands_eV": 1.75}, "structure": {"cell": {"a": 12.381, "b": 7.158, "c": 8.668, "beta": 131.66}, "sites": [["Nb", "4g", 0, 0.2161, 0], ["Br", "4i", 0.2196, 0, 0.1794], ["Br", "4i", 0.3091, 0, 0.8431], ["Br", "8j", 0.0329, 0.2449, 0.3129]], "relaxed_in": "r²SCAN+rVV10", "starting_structure": "a measured one from the Crystallography Open Database"}, "ground_state": {"method": "r²SCAN+rVV10", "program": "dft", "energy_above_hull_meV_per_atom": 0, "magnetic_order": "none"}, "notes_on_the_results": {"notes": ["The holes are so heavy that they may hop rather than move in bands, which the calculation assumes.", "The bands are r²SCAN's, corrected by a fit to HSE06's own levels at 50 k-points. Near the edges the fit misses a point that is left out of it by about 1 meV, on average.", "The bands have a gap of 1.75 eV, against a gap of 1.05 eV in r²SCAN with spin–orbit coupling.", "Within 0.3 eV of their top, the valence bands have maxima at a point near k = (0.6, 0.18, −0.63) (one valley) and at Γ (one valley, 0.19 eV lower). Here k is in the reciprocal axes of the conventional cell. Valleys with a barrier of under 15 meV between them count as one.", "At 900 K and light doping, the undoped crystal's own electrons and holes shrink the second set's values, which then hang on the gap.", "The undoped values hang on the gap, and the coefficient above all on the assumption that electrons and holes have the same relaxation time. At 900 K they hold only for a perfect crystal, since a real one's defects can outnumber so few carriers. At 900 K the coefficient can be tens of μV/K off, since the sums count no state over 18 kT from the Fermi level. At 300 and 600 K the gap is too wide for the sums to give them.", "The values without an axis are for grains of all orientations side by side. In so low a symmetry the axes are the conductivity's principal ones, which are found anew at each doping and temperature. It can conduct under 5% as well along the third as it does at best, so the coefficient there is of little use.", "The highest power factor is sought among the dopings of 10¹⁷ to 10²¹ per cm³ that give the coefficient the carriers' own sign, and leave the Fermi level within 0.5 eV of the gap. At 900 K it is still rising at one of those limits.", "The remaining notes are on the crystal's structure and ground state.", "At its size, the gap in r²SCAN+rVV10 is typically 20 to 40% too narrow, by our tests, and can be under half the real one."]}, "run_times": {"this_property": ["r²SCAN single point, 2 runs (10 atoms): 5 s (32 k-points) and 11 s (135 k-points) on 4 vCPUs (AMD EPYC).", "r²SCAN single point with band energies (10 atoms, 32 k-points, bands at 76 k-points): 6 s on 16 vCPUs (AMD EPYC).", "r²SCAN single point with band energies (10 atoms, 32 k-points, bands at 27 k-points): 9 s on 4 vCPUs (AMD EPYC).", "r²SCAN+SOC single point with band energies, 5 runs (10 atoms, 32 k-points): from 7 s (bands at 7 k-points) to 28 s (bands at 119 k-points) on 16 vCPUs (AMD EPYC), summing to 69 s.", "Gaussian-process model of a hybrid's correction to the bands, 3 runs: 1 to 2 s each on 4 vCPUs (AMD EPYC), summing to 4 s.", "HSE06+SOC single point with band energies, 2 runs (10 atoms, 16 k-points, light settings): 72 s (bands at 19 k-points) and 1.7 min (bands at 24 k-points) on 16 vCPUs (AMD EPYC).", "BoltzTraP2, band interpolation and Boltzmann transport (10 atoms, 11 bands, 140 irreducible k-points): 6 s on 4 vCPUs (AMD EPYC).", "BoltzTraP2, band interpolation and search for valleys (10 atoms, 11 bands, 140 irreducible k-points): 3 s on 4 vCPUs (AMD EPYC).", "Together these used 69 vCPU-minutes."]}}